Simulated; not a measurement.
{"formula": "Zr10Al6O", "space_group": "P-31m", "property": "orbital make-up of the electronic states", "method": {"name": "r²SCAN, with Löwdin's projections of the states", "program": "our DFT code", "known_error": "In our tests on 61 crystals, our DFT code and VASP agreed within 0.05 eV on a centre and 1 point on a share nine times in ten, but another choice of orbitals often changes a share by 10 to 60% of itself, and typically moves a centre by 0.1 eV, or by 0.3 for an early metal's d and 0.7 for a metal's p."}, "notes": ["Our DFT code projects the states on free atoms' orbitals, made orthogonal by Löwdin's method, and our own script averages over energy, so counts and shares are approximate.", "A shell's centre is the mean energy of the middle 80% of its filled states, over all its element's atoms, and its marks are the means around their 10% and 90% points. Its count includes its share of the bonds, so a formally empty shell has one too.", "What a shell has below the lowest energy that is counted, as in the 2s bands of N, O and F, is left out, so its count can be short.", "Energies are from the Fermi level, and states are counted down to −12 eV. A shell may have gaps between its marks, so its centre is a mean and needn't be a level. Weight in a distant band can pull a mark far out, and the centre too.", "Densities of states are of both spins, and are converged to about 5%, except beside narrow peaks and in dips. Those at the Fermi level are averaged over about 0.1 eV, so beside a steep edge they take in its tail.", "The rest of the states lies in shells that aren't named, such as most elements' outer s, or in no orbital, as between the atoms. Most metals' empty p shells aren't projected on, so their neighbours' counts and shares take in part of that weight."], "caution": "The crystal's structure or ground state is in some doubt; see the notes after the results.", "structure": {"cell": {"a": 8.261, "c": 5.577}, "sites": [["Zr", "2c", "1/3", "2/3", 0], ["Zr", "2d", "1/3", "2/3", 0.5], ["Zr", "6k", 0.2329, 0, 0.2461], ["Al", "6k", 0.3987, 0, 0.746], ["O", "1a", 0, 0, 0]], "relaxed_in": "r²SCAN", "starting_structure": "a calculated one from the Materials Project"}, "values": {"filled_shells": {"Zr 4d": {"electrons_per_atom": 3.0, "centre_eV": -1.45, "lower_mark_eV": -4.5, "upper_mark_eV": -0.2}, "Al 3p": {"electrons_per_atom": 2.3, "centre_eV": -1.79, "lower_mark_eV": -4.3, "upper_mark_eV": -0.4}, "O 2p": {"electrons_per_atom": 4.9, "centre_eV": -6.33, "lower_mark_eV": -6.7, "upper_mark_eV": -4.9}}, "states_at_the_fermi_level_per_eV_per_atom": 0.83, "mean_states_per_eV_per_atom_in_ranges_from_the_fermi_level": {"−1.5 to 0 eV": 1.05, "−0.3 to 0 eV": 1.1, "0 to 0.3 eV": 0.58, "0 to 1.5 eV": 0.51}, "shares_at_the_fermi_level_percent": {"Zr 4d": 72, "Al 3p": 19, "O 2p": 1, "the rest": 7}, "states_at_the_fermi_level_per_eV_per_atom_of_its_element": {"Zr 4d": 1.02, "Al 3p": 0.46, "O 2p": 0.094}}, "ground_state": {"method": "r²SCAN", "program": "our DFT code", "energy_above_hull_meV_per_atom": 42, "magnetic_order": "antiferromagnetic"}, "notes_on_the_results": {"notes": ["Within 1.5 eV of the Fermi level the density of states, per eV and atom and averaged over about 0.1 eV, is highest (1.36) at −1.20 eV. It stays above half of that from −1.43 to +0.08 eV. Within 1.5 eV of the Fermi level it is lowest (0.31) at +1.30 eV.", "The remaining notes are on the crystal's structure and ground state.", "Another structure of this formula, one from the Materials Project in space group P-3m1, lies 12 meV per atom below the crystal.", "DFT often gives a metal weak moments that the real one lacks, so this one's may not be real."]}, "run_times": {"this_property": ["Our DFT code, r²SCAN single point with density of states (34 atoms, 100 k-points, 486-point k-mesh for the density of states, spin-polarised): 2.2 min on 16 vCPUs (AMD EPYC)."]}}